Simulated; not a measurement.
{"formula": "ScAl3", "space_group": "P6_3/mmc", "property": "optical response and colour of a metal", "method": {"name": "r²SCAN", "program": "dft", "known_error": "In our tests on 21 metals, its reflectance near 633 nm missed the measured one by 4 percentage points in the median, but by 19 to 28 in copper, TiN and AuAl₂, and in an earlier test by 38 in VN."}, "notes": ["The spectrum is that of independent particles, without local fields or spin–orbit coupling. The free electrons' damping isn't calculated, but taken as 0.1 eV. The transitions between bands are smeared by 0.1 eV, and their lifetimes, which would smooth peaks and dips, are left out.", "A reflectance is a flat surface's at normal incidence, and the colour is that of its mirror reflection in daylight. They and ε are means over polarisations. The film is free-standing and has that mean ε, and the sunlight is AM1.5G. The sphere is far smaller than the wavelength, and a value for a range is a mean over photon energy.", "The lowest plasmon is taken as the first energy at which ε₁ rises through zero with an ε₂ under 2, or under 5 if that zero is sharp. The strongest peak of energy loss can lie far higher. Over 8 eV ε₁ often grazes zero, so the plasmon can be many eV wide, and another zero could have counted. Its energy hasn't been tested against measurement."], "values": {"unscreened_plasma_energy_of_free_electrons_eV": 4.99, "polarisation_of_plasmon_and_onset": "none, as they are those of the mean ε", "lowest_plasmon_eV": 15.49, "interband_onset_eV": null, "reflectance_percent": {"450 nm": 60, "550 nm": 59, "633 nm": 61, "650 nm": 61}, "permittivity_at_633_nm": {"ε1": -1.6, "ε2": 30}, "interband_ε2": {"0.5 eV": 32, "0.75 eV": 50, "1 eV": 33, "1.25 eV": 30, "1.5 eV": 30, "2 eV": 28, "3 eV": 23, "5 eV": 11}, "plasmonic_quality_−ε1/ε2_at_633_nm": 0.05, "colour_CIELAB": {"L*": 81, "a*": 1, "b*": -1, "C*": 1}, "sunlight_absorbed_by_an_opaque_piece_percent": 39, "daylight_through_a_10_nm_film_percent": 16, "width_of_hyperbolic_range_eV": 0.0, "absorption_of_a_small_sphere_in_water_um2_per_um3": {"400 to 700 nm": 10, "700 to 1350 nm": 4.2}, "mean_interband_ε2_from_800_to_2500_nm": 36}, "structure": {"cell": {"a": 5.849, "c": 4.645}, "sites": [["Sc", "2c", "1/3", "2/3", 0.25], ["Al", "6h", 0.8425, 0.685, 0.25]], "relaxed_in": "r²SCAN", "starting_structure": "a calculated one from the Alexandria database"}, "ground_state": {"method": "r²SCAN", "program": "dft", "energy_above_hull_meV_per_atom": 51, "magnetic_order": "none"}, "notes_on_the_results": {"notes": ["The mean ε₁ first rises through zero at 1.12 eV, but with an ε₂ of 32 that is too damped to count as a plasmon. The lowest zero that is sharp, or has little loss, is the plasmon at 15.49 eV.", "Up to 8 eV, the mean ε₂ of the transitions between bands has a local peak of 50 at 0.8 eV. It is already over 1 at 0.3 eV, the lowest energy that is looked at, so no onset is given. A clear window, in which it stays under 1 just above the plasmon, is looked for only where the plasmon lies under 5 eV.", "At 633 nm, depending on the polarisation, it reflects 60% across c and 63% along c, a contrast of 4 points by the unrounded values.", "The absorption of a small sphere of it in water has no strong, clear peak between 0.5 and 5 eV, but rises to 43 μm² per μm³ by 5 eV. The sphere's plasmon needs ε₁ near −3.5 and a small ε₂.", "From 1.04 eV to 1.31 eV, ε₁ is negative for one polarisation and positive for another, and that is the widest of several such stretches. But to count as hyperbolic it has to be larger in size than ε₂ in both, and no such range is 0.05 eV wide. Within that stretch it comes nearest at 1.17 eV, where ε is 5.8 + 30i across c and −7.1 + 36i along c.", "The remaining notes are on the crystal's structure and ground state.", "The crystal lies 51 meV per atom above another structure of this formula, one from the Materials Project in space group Pm-3m."]}, "run_times": {"this_property": ["r²SCAN single point with independent-particle optics (8 atoms, 640 k-points, 52 empty bands): 3.9 min on 4 vCPUs (AMD EPYC)."]}}